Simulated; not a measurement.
{"series": "On LaF₃(0001), one La atom takes one tfac after another", "what_changes": "their number", "about": "These values are gathered from the members' own records, and the series may have further members that aren't given here. A pair of members is compared in the methods that have both. The methods disagree on it if two put it in opposite orders, each by more than any stated margin, and it's otherwise too close to tell if one is within that margin. Signs are counted likewise. A percentage is null where the mean size is within the margin. Agreement between methods doesn't show that they're right.", "quantities": [{"quantity": "the energy to take up the last ligand from its acid, in eV", "methods_and_checks": ["A model of a step in thermal atomic layer etching. Materials and reagents are varied systematically, so this pair needn't be a known or workable etch. Each value is the energy of its equation's right side less the left, so a large positive one is a very unfavourable step. What isn't in square brackets is a gas. Each gas is the one written molecule, though some would condense or form dimers, as those of Al and Ga do strongly. Plane-wave PAW DFT, with no zero-point terms. Learned potentials proposed the structures, r²SCAN+rVV10 converged them, and any other method is a single point on those. RPBE has no dispersion term, so can put a state that dispersion binds, as it does a large adsorbed molecule, far too high. This sort missed our check against the temperatures at which chlorosilanes and TiCl₄ begin to etch fluoride powders, which tests only an order. Over 17 cases, the energy of an atom's whole removal from one flat face in r²SCAN+rVV10 put 28 of 38 like pairs (74%) in the measured order, where the mark was 75% and chance gives 50%. Those cases rest on seven slabs, and no other ligand or sort of surface was tested. With two or more ligands on the atom, one search alone can miss a far lower form. "], "members": [{"member": "1", "note": "[surface] + Htfac → [La with 1 tfac] + HF. tfac is trifluoroacetylacetonate.", "r²SCAN+rVV10": -0.22, "HSE06-D3(BJ)": -0.27, "rev-vdW-DF2": -0.06, "RPBE": 0.72, "ωB97M-V": -0.33}, {"member": "2", "note": "[La with 1 tfac] + Htfac → [La with 2 tfac] + HF. tfac is trifluoroacetylacetonate. By a learned potential, the surface with 2 tfac on its La atom and 2 F fewer is metastable by about 0.2 eV. Its own record lists a doubt.", "r²SCAN+rVV10": -0.02, "HSE06-D3(BJ)": 0.02, "rev-vdW-DF2": 0.18, "ωB97M-V": -0.22}, {"member": "3", "note": "[La with 2 tfac] + Htfac → [La with 3 tfac] + HF. With 3 tfac, a ligand is mainly bonded to a neighbouring La atom. tfac is trifluoroacetylacetonate. By a learned potential, the surface with 3 tfac on its La atom and 3 F fewer is metastable by about 0.9 eV. Its own record lists a doubt.", "r²SCAN+rVV10": 0.51, "rev-vdW-DF2": 0.57, "ωB97M-V": 0.38}]}, {"quantity": "the energy for the atom to leave with its ligands, in eV", "methods_and_checks": ["A model of a step in thermal atomic layer etching. Materials and reagents are varied systematically, so this pair needn't be a known or workable etch. Each value is the energy of its equation's right side less the left, so a large positive one is a very unfavourable step. What isn't in square brackets is a gas. Each gas is the one written molecule, though some would condense or form dimers, as those of Al and Ga do strongly. Plane-wave PAW DFT, with no zero-point terms. Learned potentials proposed the structures, r²SCAN+rVV10 converged them, and any other method is a single point on those. RPBE has no dispersion term, so can put a state that dispersion binds, as it does a large adsorbed molecule, far too high. This sort missed our check against the temperatures at which chlorosilanes and TiCl₄ begin to etch fluoride powders, which tests only an order. Over 17 cases, the energy of an atom's whole removal from one flat face in r²SCAN+rVV10 put 28 of 38 like pairs (74%) in the measured order, where the mark was 75% and chance gives 50%. Those cases rest on seven slabs, and no other ligand or sort of surface was tested. With two or more ligands on the atom, one search alone can miss a far lower form. "], "members": [{"member": "1", "note": "[La with 1 tfac] → [vacancy] + LaF₂(tfac).", "r²SCAN+rVV10": 6.1, "HSE06-D3(BJ)": 5.64, "rev-vdW-DF2": 5.04, "RPBE": 2.09, "ωB97M-V": 6.28}, {"member": "2", "note": "[La with 2 tfac] → [vacancy] + LaF(tfac)₂. By a learned potential, the surface with 2 tfac on its La atom and 2 F fewer is metastable by about 0.2 eV. Its own record lists a doubt.", "r²SCAN+rVV10": 5.83, "HSE06-D3(BJ)": 5.27, "rev-vdW-DF2": 4.64, "ωB97M-V": 6.1}, {"member": "3", "note": "[La with 3 tfac] → [vacancy] + La(tfac)₃. With 3 tfac, a ligand is mainly bonded to a neighbouring La atom. By a learned potential, the surface with 3 tfac on its La atom and 3 F fewer is metastable by about 0.9 eV. Its own record lists a doubt.", "r²SCAN+rVV10": 5.16, "HSE06-D3(BJ)": 4.62, "rev-vdW-DF2": 3.98, "RPBE": -1.07, "ωB97M-V": 5.45}]}, {"quantity": "the energy of the whole removal from this site, in eV", "methods_and_checks": ["A model of a step in thermal atomic layer etching. Materials and reagents are varied systematically, so this pair needn't be a known or workable etch. Each value is the energy of its equation's right side less the left, so a large positive one is a very unfavourable step. What isn't in square brackets is a gas. Each gas is the one written molecule, though some would condense or form dimers, as those of Al and Ga do strongly. Plane-wave PAW DFT, with no zero-point terms. Learned potentials proposed the structures, r²SCAN+rVV10 converged them, and any other method is a single point on those. RPBE has no dispersion term, so can put a state that dispersion binds, as it does a large adsorbed molecule, far too high. This sort missed our check against the temperatures at which chlorosilanes and TiCl₄ begin to etch fluoride powders, which tests only an order. Over 17 cases, the energy of an atom's whole removal from one flat face in r²SCAN+rVV10 put 28 of 38 like pairs (74%) in the measured order, where the mark was 75% and chance gives 50%. Those cases rest on seven slabs, and no other ligand or sort of surface was tested. With two or more ligands on the atom, one search alone can miss a far lower form. "], "members": [{"member": "1", "note": "[surface] + Htfac → [vacancy] + LaF₂(tfac) + HF.", "r²SCAN+rVV10": 5.88, "HSE06-D3(BJ)": 5.38, "rev-vdW-DF2": 4.97, "RPBE": 2.81, "ωB97M-V": 5.95}, {"member": "2", "note": "[surface] + 2 Htfac → [vacancy] + LaF(tfac)₂ + 2 HF. Its own record lists a doubt.", "r²SCAN+rVV10": 5.59, "HSE06-D3(BJ)": 5.03, "rev-vdW-DF2": 4.76, "RPBE": 2.75, "ωB97M-V": 5.55}, {"member": "3", "note": "[surface] + 3 Htfac → [vacancy] + La(tfac)₃ + 3 HF. Its own record lists a doubt.", "r²SCAN+rVV10": 5.44, "HSE06-D3(BJ)": 4.83, "rev-vdW-DF2": 4.68, "RPBE": 2.84, "ωB97M-V": 5.28}], "agreement": {"margin": 0.03, "all methods but RPBE": {"on_each_member's_sign": {"agree": 3, "disagree": 0}, "on_each_pair's_order": {"agree": 3, "disagree": 0}}, "all methods": {"on_each_member's_sign": {"agree": 3, "disagree": 0}, "on_each_pair's_order": {"agree": 1, "disagree": 1, "too_close_to_tell": 1}}, "HSE06-D3(BJ) against r²SCAN+rVV10": {"on_each_member's_sign": {"agree": 3, "disagree": 0}, "on_each_pair's_order": {"agree": 3, "disagree": 0}, "mean_difference": -0.557, "mean_absolute_difference_as_percent_of_the_mean_size": 9.9, "mean_absolute_difference_in_changes_between_members_as_percent_of_their_mean_size": 25.0}, "rev-vdW-DF2 against r²SCAN+rVV10": {"on_each_member's_sign": {"agree": 3, "disagree": 0}, "on_each_pair's_order": {"agree": 3, "disagree": 0}, "mean_difference": -0.833, "mean_absolute_difference_as_percent_of_the_mean_size": 14.8, "mean_absolute_difference_in_changes_between_members_as_percent_of_their_mean_size": 34.1}, "ωB97M-V against r²SCAN+rVV10": {"on_each_member's_sign": {"agree": 3, "disagree": 0}, "on_each_pair's_order": {"agree": 3, "disagree": 0}, "mean_difference": -0.0433, "mean_absolute_difference_as_percent_of_the_mean_size": 1.6, "mean_absolute_difference_in_changes_between_members_as_percent_of_their_mean_size": 52.3}, "RPBE against r²SCAN+rVV10": {"on_each_member's_sign": {"agree": 3, "disagree": 0}, "on_each_pair's_order": {"agree": 1, "disagree": 1, "too_close_to_tell": 1}, "mean_difference": -2.84, "mean_absolute_difference_as_percent_of_the_mean_size": 50.3, "mean_absolute_difference_in_changes_between_members_as_percent_of_their_mean_size": 106.8}}}, {"quantity": "the energy of the whole removal from the bulk crystal, in eV", "methods_and_checks": ["A model of a step in thermal atomic layer etching. Materials and reagents are varied systematically, so this pair needn't be a known or workable etch. Each value is the energy of its equation's right side less the left, so a large positive one is a very unfavourable step. What isn't in square brackets is a gas. Each gas is the one written molecule, though some would condense or form dimers, as those of Al and Ga do strongly. Plane-wave PAW DFT, with no zero-point terms. Learned potentials proposed the structures, r²SCAN+rVV10 converged them, and any other method is a single point on those. RPBE has no dispersion term, so can put a state that dispersion binds, as it does a large adsorbed molecule, far too high. This sort missed our check against the temperatures at which chlorosilanes and TiCl₄ begin to etch fluoride powders, which tests only an order. Over 17 cases, the energy of an atom's whole removal from one flat face in r²SCAN+rVV10 put 28 of 38 like pairs (74%) in the measured order, where the mark was 75% and chance gives 50%. Those cases rest on seven slabs, and no other ligand or sort of surface was tested. With two or more ligands on the atom, one search alone can miss a far lower form. "], "members": [{"member": "1", "note": "[La's share of the crystal] + Htfac → LaF₂(tfac) + HF.", "r²SCAN+rVV10": 4.15, "HSE06-D3(BJ)": 3.91, "rev-vdW-DF2": 3.58, "RPBE": 2.15, "ωB97M-V": 4.18}, {"member": "2", "note": "[La's share of the crystal] + 2 Htfac → LaF(tfac)₂ + 2 HF. Its own record lists a doubt.", "r²SCAN+rVV10": 3.86, "HSE06-D3(BJ)": 3.56, "rev-vdW-DF2": 3.37, "RPBE": 2.08, "ωB97M-V": 3.78}, {"member": "3", "note": "[La's share of the crystal] + 3 Htfac → La(tfac)₃ + 3 HF. Its own record lists a doubt.", "r²SCAN+rVV10": 3.71, "HSE06-D3(BJ)": 3.37, "rev-vdW-DF2": 3.28, "RPBE": 2.18, "ωB97M-V": 3.51}], "agreement": {"margin": 0.03, "all methods but RPBE": {"on_each_member's_sign": {"agree": 3, "disagree": 0}, "on_each_pair's_order": {"agree": 3, "disagree": 0}}, "all methods": {"on_each_member's_sign": {"agree": 3, "disagree": 0}, "on_each_pair's_order": {"agree": 1, "disagree": 1, "too_close_to_tell": 1}}, "HSE06-D3(BJ) against r²SCAN+rVV10": {"on_each_member's_sign": {"agree": 3, "disagree": 0}, "on_each_pair's_order": {"agree": 3, "disagree": 0}, "mean_difference": -0.293, "mean_absolute_difference_as_percent_of_the_mean_size": 7.5, "mean_absolute_difference_in_changes_between_members_as_percent_of_their_mean_size": 22.7}, "rev-vdW-DF2 against r²SCAN+rVV10": {"on_each_member's_sign": {"agree": 3, "disagree": 0}, "on_each_pair's_order": {"agree": 3, "disagree": 0}, "mean_difference": -0.497, "mean_absolute_difference_as_percent_of_the_mean_size": 12.7, "mean_absolute_difference_in_changes_between_members_as_percent_of_their_mean_size": 31.8}, "ωB97M-V against r²SCAN+rVV10": {"on_each_member's_sign": {"agree": 3, "disagree": 0}, "on_each_pair's_order": {"agree": 3, "disagree": 0}, "mean_difference": -0.0833, "mean_absolute_difference_as_percent_of_the_mean_size": 2.6, "mean_absolute_difference_in_changes_between_members_as_percent_of_their_mean_size": 52.3}, "RPBE against r²SCAN+rVV10": {"on_each_member's_sign": {"agree": 3, "disagree": 0}, "on_each_pair's_order": {"agree": 1, "disagree": 1, "too_close_to_tell": 1}, "mean_difference": -1.77, "mean_absolute_difference_as_percent_of_the_mean_size": 45.3, "mean_absolute_difference_in_changes_between_members_as_percent_of_their_mean_size": 106.8}}}]}